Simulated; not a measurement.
{"formula": "BaSrSi", "space_group": "P4/nmm", "property": "orbital make-up of the electronic states", "method": {"name": "r²SCAN, with Löwdin's projections of the states", "program": "our DFT code", "known_error": "In our tests on 61 crystals, our DFT code and VASP agreed within 0.05 eV on a centre and 1 point on a share nine times in ten, but another choice of orbitals often changes a share by 10 to 60% of itself, and typically moves a centre by 0.1 eV, or by 0.3 for an early metal's d and 0.7 for a metal's p."}, "notes": ["Our DFT code projects the states on free atoms' orbitals, made orthogonal by Löwdin's method, and our own script averages over energy, so counts and shares are approximate.", "A shell's centre is the mean energy of the middle 80% of its filled states, over all its element's atoms, and its marks are the means around their 10% and 90% points. Its count includes its share of the bonds, so a formally empty shell has one too.", "Energies are from the valence-band top, and states are counted down to −17 eV. A shell may have gaps between its marks, so its centre is a mean and needn't be a level. Weight in a distant band can pull a mark far out, and the centre too.", "The shares of the highest filled and the lowest empty state are means over any states that are degenerate with them. Those within 0.3 eV can differ, since a flatter band nearby can outweigh that state.", "The rest of the states lies in shells that aren't named, such as most elements' outer s, or in no orbital, as between the atoms. Most metals' empty p shells aren't projected on, so their neighbours' counts and shares take in part of that weight.", "The empty d shells of Ba and Sr are projected on for the shares, and not for the counts.", "The d shells of Ba and Sr are wide enough to take in part of the neighbours' states, so their weight in the filled states can be too high.", "These states are calculated without spin–orbit coupling, which would split Ba 5p."], "caution": "The crystal's structure or ground state is in some doubt; see the notes after the results.", "structure": {"origin_choice": 2, "cell": {"a": 5.252, "c": 8.106}, "sites": [["Ba", "2c", 0.25, 0.25, 0.373], ["Sr", "2a", 0.75, 0.25, 0], ["Si", "2c", 0.25, 0.25, 0.7717]], "relaxed_in": "r²SCAN", "starting_structure": "a calculated one from the Alexandria database"}, "values": {"filled_shells": {"Ba 5p": {"electrons_per_atom": 6.0, "centre_eV": -14.27, "lower_mark_eV": -14.4, "upper_mark_eV": -14.1}, "Si 3p": {"electrons_per_atom": 4.3, "centre_eV": -0.99, "lower_mark_eV": -1.8, "upper_mark_eV": -0.6}}, "shares_within_0.3_eV_of_the_valence_band_top_percent": {"Si 3p": 78, "Ba 5d": 10, "Sr 4d": 7, "the rest": 6}, "shares_within_0.3_eV_of_the_conduction_band_bottom_percent": {"Ba 5d": 75, "Si 3p": 11, "Sr 4d": 10, "the rest": 4}, "shares_of_the_highest_filled_state_percent": {"Si 3p": 90, "Sr 4d": 4, "the rest": 6}, "shares_of_the_lowest_empty_state_percent": {"Ba 5d": 82, "Sr 4d": 14, "the rest": 4}}, "ground_state": {"method": "r²SCAN", "program": "our DFT code", "energy_above_hull_meV_per_atom": 37, "magnetic_order": "none"}, "notes_on_the_results": {"notes": ["The highest energy at which Ba 5p holds most of the states is −14.06 eV, and the next band begins 7.05 eV above that.", "The remaining notes are on the crystal's structure and ground state.", "The crystal lies 37 meV per atom above another structure of this formula, one built by analogy with a form of BaCaSi, in space group Pnma.", "In r²SCAN, a gap as narrow as this crystal's is often half the real one, or less."]}, "run_times": {"this_property": ["Our DFT code, r²SCAN single point with density of states, 2 runs (6 atoms, 245 k-points, 847-point k-mesh for the density of states): 6 to 9 s each on 16 vCPUs (AMD EPYC).", "Of these, the runs added for the analysis of the shells (methods run: r²SCAN) used 96 vCPU-seconds.", "Of these, the runs added for the analysis of the band edges (methods run: r²SCAN) used 2.4 vCPU-minutes.", "A calculation may also rest on runs that weren't added for it."]}}